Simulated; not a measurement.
{"formula": "Ba2HfZrN4", "space_group": "P4mm", "property": "large polarons", "method": {"name": "r²SCAN, by Fröhlich's model and Feynman's solution of it, from the band masses, the Born charges and the vibrations at Γ", "program": "dft", "known_error": "In our tests on six simple semiconductors and halides, the electrons' coupling lay within 20% of the value that follows from measurements in five (listed by Devreese, arXiv:cond-mat/0004497) and was half of it in CuCl (whose measured phonon we took from memory), and holes, edges of d or f bands and compounds of Pb, Bi or Po weren't tested."}, "notes": ["Spin–orbit coupling is left out. Where an edge is made of the levels of Hf, other than s levels, it can change that carrier's mass severalfold, and the other values change with the mass.", "Masses are in electron masses, at the polar phonons' energy from each band edge, and α is the Fröhlich coupling. The model leaves out short-range forces, which can trap a carrier whatever its α.", "The remaining notes are on the crystal's structure and ground state.", "The gap in r²SCAN is typically 20 to 30% too narrow, by our tests."], "caution": "Some of these results are doubtful; see the notes after them.", "structure": {"cell": {"a": 4.15, "c": 8.404}, "sites": [["Ba", "1a", 0, 0, 0], ["Ba", "1b", 0.5, 0.5, 0.3034], ["Hf", "1a", 0, 0, 0.5603], ["Zr", "1b", 0.5, 0.5, 0.7336], ["N", "1a", 0, 0, 0.3248], ["N", "1b", 0.5, 0.5, 0.9701], ["N", "2c", 0.5, 0, 0.6427]], "relaxed_in": "r²SCAN", "starting_structure": "a calculated one from the Open Quantum Materials Database"}, "values": {"electron_frohlich_coupling": 1.4, "electron_polaron_binding_meV": 67, "electron_polaron_mass_m_e": 0.52, "hole_frohlich_coupling": null, "hole_polaron_binding_meV": null, "hole_polaron_mass_m_e": null, "mean_longitudinal_polar_phonon_meV": 48}, "ground_state": {"method": "r²SCAN", "program": "dft", "energy_above_hull_meV_per_atom": 0, "magnetic_order": "none"}, "notes_on_the_results": {"notes": ["ε∞ is 6.63 and ε₀ is 28.6, and 1/ε∞ − 1/ε₀, as a mean over directions, is 0.115. The longitudinal polar modes that screen most lie between 14 and 89 meV. One mean stands for them only roughly.", "Electrons, at Γ: the conductivity mass is 0.35, and α uses ⟨√m⟩² = 0.46. Summed over the polar modes, α is 1.40, and with a mean phonon of 47 meV the length √(ħ/2mω) is 13.2 Å. The polaron is bound by 67.0 meV, and its mass is 0.52. With the band's anisotropy, the coupling is taken to add to the polaron's mass as α = 2.05 would in a round band. By direction and band, the masses run from about 0.22 to 5.9 or more, so one mass stands for them only roughly. At 0.37 Å⁻¹ from this edge the band is still within 0.02 eV of it, where even the heaviest fitted mass would put it 0.09 eV away. So the band is flatter along that way than the model takes it to be, or has another valley there, and these carriers' values are rough.", "Holes, at Z: the conductivity mass is 0.61, and α uses ⟨√m⟩² = 0.77, over 2 bands. Summed over the polar modes, α is 1.82, and with a mean phonon of 47 meV the length √(ħ/2mω) is 10.2 Å. The polaron is bound by 88.0 meV, and its mass is 0.98. With the band's anisotropy, the coupling is taken to add to the polaron's mass as α = 2.38 would in a round band. The bands' mixing, which is left out, would make the polaron heavier. By direction and band, the masses run from about 0.23 to 3.6 or more, so one mass stands for them only roughly. None of these numbers for the holes counts as a value, since in r²SCAN another valley at A, or a flat stretch of the band, lies within 0.05 eV of their edge, and the model leaves that out."]}, "run_times": {"this_property": ["r²SCAN DFPT Γ-point phonons, permittivity and Born charges with their ground state (8 atoms, 100 k-points, further k-points of its own for the field's response): 31 s on 16 vCPUs (AMD EPYC).", "r²SCAN single point with band energies, 4 runs (8 atoms, 64 k-points): from 7 s (bands at 9 k-points) to 12 s (bands at 49 k-points) on 4 vCPUs (AMD EPYC), summing to 38 s.", "Together these used 11 vCPU-minutes."]}}